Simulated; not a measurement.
{"formula": "GaTi3N2", "space_group": "P6_3/mmc", "property": "dilute substitutional solute", "of": {"solute": "B", "on_the_site_of": "N"}, "method": {"name": "r²SCAN supercell, relaxed in a fixed cell and corrected for its strain", "program": "dft", "known_error": "In pure non-magnetic metals, plain r²SCAN missed 22 measured heats of solution by 0.13 eV on average and up to 0.5, 32 changes of volume by 0.6 Å³ and up to 3.8, with transition metals' the worst, and 18 bindings with a vacancy by 0.07 eV and up to 0.2, and all three heats at saturation were 0.3 to 0.7 eV too high; no compound was checked."}, "notes": ["One atom of B took the place of one of N in a supercell of 108 atoms that repeats every 9.0 Å, and the atoms were relaxed in the fixed cell."], "values": {"replaces": "N", "heat_of_solution_from_its_element_eV": -0.88, "chemical_potential_of_the_replaced_atom_for_that_heat_from_its_element_eV": -3.37, "heat_of_solution_at_saturation_eV": 0.5, "change_of_volume_Å3_per_solute_atom": 4.4}, "structure": {"cell": {"a": 2.998, "c": 18.118}, "sites": [["Ga", "2b", 0, 0, 0.25], ["Ti", "2a", 0, 0, 0], ["Ti", "4f", "1/3", "2/3", 0.1308], ["N", "4f", "1/3", "2/3", 0.5687]], "relaxed_in": "r²SCAN", "starting_structure": "a calculated one from the Open Quantum Materials Database"}, "ground_state": {"method": "r²SCAN", "program": "dft", "energy_above_hull_meV_per_atom": 21, "magnetic_order": "none"}, "notes_on_the_results": {"notes": ["Its heat of solution on N is −0.88 eV, counted from α-rhombohedral B (space group R-3m), so dissolving it gives off heat. By these energies the host lies above a mixture of other phases, and so can't grow in equilibrium. The conditions that those would set stand in for its growth, and of them the one that favours the solute most is taken, with a chemical potential, counted from the element at 0 K, of −3.37 eV for N, in equilibrium with solid Ti₂GaN from the Materials Project, solid GaTi₄N₃ (structure by analogy) and solid Ti₆N₅ from Alexandria. At saturation the heat on N is 0.50 eV, with chemical potentials, counted from the elements at 0 K, of −1.38 eV for B and −3.37 eV for N, in equilibrium with solid Ti₂GaN from the Materials Project, solid GaTi₄N₃ (structure by analogy), solid TiB₂ from the Materials Project and solid Ti₆N₅ from Alexandria. That heat depends on how stable solid GaTi₄N₃ and solid Ti₆N₅ really are, for which only a predicted structure was used. The higher the heat at saturation, the less dissolves there. The other elements' sites weren't calculated, and may be cheaper. The host lies 21 meV per atom above its competing phases of other formulas, and is taken as level with them for the chemical potentials, which is a convention: setting them by the host and some of those phases could move a heat by many times that much.", "Relaxing moves the nearest atoms: 6 Ti by 0.04 Å outwards on average. The B ends 0.06 Å off the site, and as nearest neighbours has 6 Ti at 2.09 to 2.18 Å. By the cell's stress and the host's bulk modulus, each atom of B would swell the crystal by 4.4 Å³, or 37% of a mean atom's volume. This state has no moments, and no run started with one on the solute.", "No site between the atoms was calculated. The cell was relaxed again after the B had been pushed 0.3 Å off its place, so that no symmetry could hold it. That gained no more than 0.02 eV. A lower form may still have been missed. Zero-point motion and the entropy of vibrations are left out."]}, "run_times": {"this_property": ["Choice of a supercell: 2 s on 16 vCPUs (AMD EPYC).", "r²SCAN single point, 3 runs (12 atoms, 1,764 k-points): 14 to 35 s each on 4 vCPUs, summing to 65 s.", "r²SCAN single point, 2 runs (108 atoms): 2.4 min (196 k-points) and 4.9 min (18 k-points, spin-polarised) on 16 vCPUs.", "r²SCAN relaxation in a fixed cell, 3 runs (108 atoms, 18 k-points): from 55 s to 3.2 min (both of those: 5 steps) on 16 vCPUs, summing to 6.4 min.", "Together these used 3.7 vCPU-hours.", "Its runs, timed or not, include those on the perfect crystal, but not any shared ones behind its elements' energies and its competing phases."]}}